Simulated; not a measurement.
{"formula": "Ba2Zn2SnAs4", "space_group": "C2/m", "property": "optical response and colour of a metal", "method": {"name": "r²SCAN+rVV10", "program": "dft", "known_error": "In our tests on 21 metals, its reflectance near 633 nm missed the measured one by 4 percentage points in the median, but by 19 to 28 in copper, TiN and AuAl₂, and in an earlier test by 38 in VN."}, "notes": ["The spectrum is that of independent particles, without local fields or spin–orbit coupling. The free electrons' damping isn't calculated, but taken as 0.1 eV. The transitions between bands are smeared by 0.1 eV, and their lifetimes, which would smooth peaks and dips, are left out.", "A reflectance is a flat surface's at normal incidence, and the colour is that of its mirror reflection in daylight. They and ε are means over polarisations. The film is free-standing and has that mean ε, and the sunlight is AM1.5G. The sphere is far smaller than the wavelength, and a value for a range is a mean over photon energy. The dip is the lowest clear local minimum from 390 to 750 nm, and its place is only rough."], "caution": "Some of these results are doubtful; see the notes after them.", "structure": {"cell": {"a": 16.375, "b": 4.425, "c": 6.792, "beta": 112.01}, "sites": [["Ba", "4i", 0.145, 0, 0.5822], ["Zn", "4i", 0.3356, 0, 0.0285], ["Sn", "2a", 0, 0, 0], ["As", "4i", 0.1999, 0, 0.1624], ["As", "4i", 0.4937, 0, 0.3001]], "relaxed_in": "r²SCAN+rVV10", "starting_structure": "a calculated one from the Alexandria database"}, "values": {"unscreened_plasma_energy_of_free_electrons_eV": null, "polarisation_of_plasmon_and_onset": "none, as they are those of the mean ε", "lowest_plasmon_eV": null, "interband_onset_eV": null, "reflectance_percent": {"450 nm": 45, "550 nm": 40, "633 nm": 43, "650 nm": 44}, "permittivity_at_633_nm": {"ε1": 6.6, "ε2": 14}, "dip_in_reflectance": {"wavelength_nm": 540, "reflectance_percent": 40}, "interband_ε2": {"0.5 eV": 19, "0.75 eV": 17, "1 eV": 17, "1.25 eV": 18, "1.5 eV": 18, "2 eV": 14, "3 eV": 14, "5 eV": 9.0}, "colour_CIELAB": {"L*": 70, "a*": 3, "b*": -4, "C*": 5}, "sunlight_absorbed_by_an_opaque_piece_percent": 54, "daylight_through_a_10_nm_film_percent": 33, "width_of_hyperbolic_range_eV": 0.0, "absorption_of_a_small_sphere_in_water_um2_per_um3": {"400 to 700 nm": 12, "700 to 1350 nm": 4.3}, "mean_interband_ε2_from_800_to_2500_nm": 18}, "ground_state": {"method": "r²SCAN+rVV10", "program": "dft", "energy_above_hull_meV_per_atom": 78, "magnetic_order": "none"}, "notes_on_the_results": {"notes": ["In this method it is a semimetal, whose few free carriers depend on how the Fermi level is smeared. Their plasma energy comes out about 1.2 eV (1.8 at 3° from c, 0.8 along b and 0.5 nearly perpendicular to the bc plane), which is too rough to count as a value, and the plasmon gets none either.", "Up to 8 eV, the mean ε₂ of the transitions between bands has local peaks of 18 at 1.4 eV and 16 at 3.4 eV. It is already over 1 at 0.3 eV, the lowest energy that is looked at, so no onset is given.", "At 633 nm, by axis, ε is −0.57 + 14i at 16° from c, 9.5 + 20i at 38° from a and 11 + 9.1i along b. Depending on the polarisation, the reflectance runs from 37 to 51%, a contrast of 14 points.", "The absorption of a small sphere of it in water has no strong, clear peak between 0.5 and 5 eV, but rises to 59 μm² per μm³ by 5 eV. The sphere's plasmon needs ε₁ near −3.5 and a small ε₂.", "From 3.26 eV to 4.20 eV, ε₁ is negative for one polarisation and positive for another, and that is the widest of several such stretches. But to count as hyperbolic it has to be larger in size than ε₂ in both, and no such range is 0.05 eV wide. Within that stretch it comes nearest at 3.89 eV, where ε is −1.5 + 12i nearly perpendicular to the bc plane and 1.5 + 12i at 4° from c.", "The remaining notes are on the crystal's structure and ground state.", "The ground state's bands, in r²SCAN+rVV10, touch or overlap only slightly, and that functional can close a real gap."]}, "run_times": {"this_property": ["r²SCAN+rVV10 single point with independent-particle optics (9 atoms, 300 k-points, 133 bands, k·p interpolation between the k-points): 55 s on 16 vCPUs (AMD EPYC)."]}}